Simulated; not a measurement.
{"formula": "NbPtCuZn", "space_group": "F-43m", "property": "Bader charges", "method": {"name": "r²SCAN, with Bader's analysis of the density", "program": "our DFT code", "known_error": "In our tests on over 100 crystals, our DFT code's and VASP's mean charges of an element differed by 0.01 e in the median, and by about 0.3 e at most, in perchlorates, where our DFT code's match a calculation with all the electrons."}, "notes": ["A Bader charge is not an oxidation state: in a salt it's usually smaller, and in an alloy it also counts how the atoms share the space.", "Our own script averages the atoms' charges, and gives any maximum of the density on a bond between two like atoms of a non-metal or metalloid to those atoms.", "Electrons between the atoms, as in an electride, count as an atom's unless the density has a maximum there.", "The values leave out spin–orbit coupling."], "values": {"mean_charges_e": {"Nb": 1.38, "Pt": -1.46, "Cu": -0.21, "Zn": 0.3}, "mean_basin_volumes_Å3": {"Nb": 13.2, "Pt": 20.9, "Cu": 12.9, "Zn": 11.9}}, "structure": {"cell": {"a": 6.177}, "sites": [["Nb", "4a", 0, 0, 0], ["Pt", "4c", 0.25, 0.25, 0.25], ["Cu", "4d", 0.75, 0.75, 0.75], ["Zn", "4b", 0.5, 0.5, 0.5]], "relaxed_in": "r²SCAN", "starting_structure": "a calculated one from the Open Quantum Materials Database"}, "ground_state": {"method": "r²SCAN", "program": "our DFT code", "energy_above_hull_meV_per_atom": 82, "magnetic_order": "none"}, "run_times": {"this_property": ["Our DFT code, r²SCAN single point with Bader charges (4 atoms, 15×15×15 k-mesh): 17 s on 4 vCPUs (AMD EPYC)."]}}